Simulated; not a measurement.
{"formula": "TaVMn2", "space_group": "Pmma", "property": "magnetic ground state among collinear orders", "method": {"name": "r²SCAN", "program": "dft", "known_error": "On metals of V to Ni other than oxides and halides in our tests, it told rightly whether a magnet has a net moment or is an antiferromagnet in 82 of 96, made strong magnets' net moments 14% too large on average, and gave moments to 13 of 22 that have no magnetic order. Its competing phases and elements may have used any of our builds. Put on one zero, their energies agreed within 0.13 meV per atom in nine of ten, but about one magnetic run in fifty ended in another state."}, "notes": ["The moments are spins alone, and a site's is that within a sphere whose radius is about 0.4 of its atom's shortest bond.", "A label such as Mn1 counts that element's sites, in the structure's order.", "The values with spin–orbit coupling rest on a further run, with no atom moved and the spins started along c. All the others leave it out.", "The polarisation is averaged over about 0.1 eV.", "Moments that are too large can reverse the polarisation's sign, as they do in iron.", "In our tests r²SCAN made most magnetic metals' net moments too large, a few by over half. A weak moment can be several times too large, and even a large one may not be real."], "caution": "Some of these results are doubtful; see the notes after them.", "values": {"magnetic_order": "ferrimagnetic", "kind_of_order_is_decided_in_this_method": false, "net_moment_μB_per_formula_unit": 0.48, "magnetisation_T": 0.1, "site_moments_μB": {"Ta": -0.3, "V": -1.58, "Mn1": 2.24, "Mn2": 0.68}, "spin_polarisation_at_fermi_level_percent": 4, "with_spin_orbit": {"sizes_of_spin_moments_μB": {"Ta": 0.3, "V": 1.61, "Mn": {"from": 0.69, "to": 2.3}}, "net_spin_moment_μB_per_formula_unit": 0.5}, "without_it_on_the_same_k_points": {"sizes_of_spin_moments_μB": {"Ta": 0.3, "V": 1.61, "Mn": {"from": 0.68, "to": 2.29}}, "net_spin_moment_μB_per_formula_unit": 0.47}, "list_of_orders": [{"order": "the ground state's order (spins opposed in all of the Mn1–V pairs at 2.54 Å and all at 6.66 Å)", "energy_meV_per_magnetic_atom": 0}, {"order": "spins opposed in all of the Mn1–V pairs at 2.54 Å and none at 6.66 Å", "energy_meV_per_magnetic_atom": 7.5}]}, "structure": {"cell": {"a": 4.207, "b": 3.013, "c": 8.523}, "sites": [["Ta", "2e", 0.25, 0, 0.1268], ["V", "2e", 0.25, 0, 0.6234], ["Mn", "2f", 0.25, 0.5, 0.3841], ["Mn", "2f", 0.25, 0.5, 0.8699]], "relaxed_in": "r²SCAN", "starting_structure": "a calculated one from the Alexandria database"}, "ground_state": {"method": "r²SCAN", "program": "dft", "energy_above_hull_meV_per_atom": 84}, "notes_on_the_results": {"notes": ["By their coarse meshes of k-points, the list's energies can be several meV off.", "The magnetic order is undecided, since the lowest states are too close to rank with confidence. One of them has a net moment of 0.1 μB per formula unit, and the values are for another. Spins are opposed in all of the Mn1–V pairs at 2.54 Å and in all of the Mn2–V pairs at 2.59 Å.", "This is the lowest state found from 59 collinear starts. The list's distances and energies, per V or Mn atom, are from rougher runs with fewer k-points, on one structure close to the final one. With the two compared states relaxed and with the full k-points, this state lies 1.5 meV per V or Mn atom below the state that parallel spins led to. Some spins of a parallel start turned over by themselves, so there is no relaxed parallel state to compare with."]}}